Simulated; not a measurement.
{"formula": "Y3NiAl3Ge2", "space_group": "P-62m", "property": "surface energy and work function", "of": {"face": "(0 0 0 1)", "terminations": ["Al3Ge2, with Y3Ni at 2.08 Å beneath it as cut", "Y3Ni, with Al3Ge2 at 2.08 Å beneath it as cut"]}, "method": {"name": "r²SCAN on a slab", "program": "dft", "known_error": "In our r²SCAN tests, work functions were 0.2 eV too low on average and up to 0.7 (37 faces of 16 crystals), and five elements' mean surface energies within 21% of measurement; compounds' are untested."}, "notes": ["The slab has no spin, so any moment that Ni would take up at the face is left out.", "The surface stress is rough: in our test on one face of a metal, it went from 0.8 to 1.9 N/m with the mesh and the thickness.", "The cut breaks 21.6 Y–Al (3.20 to 3.31 Å), 14.4 Y–Ge (2.97 Å) and 7.2 Ni–Al (2.61 Å) bonds per nm², for the two new faces together.", "The slab's two sides differ, so its energy and stress are their means, and any pair of numbers is in the order of the terminations.", "The slab is bare and stoichiometric. A learned potential (PET-OMat) chose its cut and starting positions, from which r²SCAN relaxed it, with its middle held. A reconstruction may have been missed, and no other thickness was tried."], "values": {"mean_surface_energy_J_per_m2": 1.78, "work_function_eV": [4.91, 3.45], "mean_tensile_surface_stress_averaged_over_directions_N_per_m": 2.3, "outer_atoms_move_out_from_slab_middle_A": [{"Al": -0.03, "Ge": 0.14}, {"Y": 0.06, "Ni": -0.35}]}, "structure": {"cell": {"a": 6.934, "c": 4.165}, "sites": [["Y", "3f", 0.4033, 0, 0], ["Ni", "1a", 0, 0, 0], ["Al", "3g", 0.7736, 0, 0.5], ["Ge", "2d", "1/3", "2/3", 0.5]], "relaxed_in": "r²SCAN", "starting_structure": "a measured one from the Crystallography Open Database", "slab": {"atoms": 27, "thickness_A": 12.5, "surface_cell": {"a": 6.93, "b": 6.93, "gamma": 120.0}}}, "ground_state": {"method": "r²SCAN", "program": "dft", "energy_above_hull_meV_per_atom": 0, "magnetic_order": "none"}, "run_times": {"this_property": ["The learned potential PET-OMat, first guess at the structure, which DFT may not use (9 atoms): 13 s on 4 vCPUs (AMD EPYC).", "The learned potential PET-OMat, screening and relaxations of candidate slabs, 3 runs (at most 112 atoms): from 18 s (1 face) to 3.4 min (11 faces) on 16 vCPUs, summing to 4.5 min.", "r²SCAN relaxation in a fixed cell, 3 runs (27 atoms, cell with vacuum): from 30 s (36 k-points, 4 steps) to 66 s (54 k-points, 5 steps) on 16 vCPUs (AMD EPYC), summing to 2.1 min.", "r²SCAN single point, 3 runs (27 atoms, cell with vacuum): from 22 s (64 k-points) to 63 s (104 k-points) on 16 vCPUs (AMD EPYC), summing to 1.9 min.", "r²SCAN single point, 3 runs (9 atoms): from 22 s (1,024 k-points) to 70 s (1,235 k-points) on 4 vCPUs (AMD EPYC), summing to 2.5 min.", "Together these used 2.5 vCPU-hours.", "These runs were for 3 cuts of its faces together."]}}